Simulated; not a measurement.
{"formula": "CaNb2O6", "space_group": "P-31m", "property": "Bader charges", "method": {"name": "r²SCAN, with Bader's analysis of the density", "program": "our DFT code", "known_error": "In our tests on over 100 crystals, our DFT code's and VASP's mean charges of an element differed by 0.01 e in the median, and by about 0.3 e at most, in perchlorates, where our DFT code's match a calculation with all the electrons."}, "notes": ["A Bader charge is not an oxidation state: in a salt it's usually smaller, and in an alloy it also counts how the atoms share the space.", "Our own script averages the atoms' charges, and gives any maximum of the density on a bond between two like atoms of a non-metal or metalloid to those atoms.", "The remaining notes are on the crystal's structure and ground state.", "In a wide-gap oxide of Ti, V, Nb, Ta, Mo or W, the gap in r²SCAN is typically 0 to 15% below the measured edge of absorption, by our tests."], "structure": {"cell": {"a": 5.276, "c": 4.953}, "sites": [["Ca", "1a", 0, 0, 0], ["Nb", "2d", "1/3", "2/3", 0.5], ["O", "6k", 0.3695, 0, 0.283]], "relaxed_in": "r²SCAN", "starting_structure": "a calculated one from the Open Quantum Materials Database"}, "values": {"mean_charges_e": {"Ca": 1.68, "Nb": 2.87, "O": -1.24}, "mean_basin_volumes_Å3": {"Ca": 12.4, "Nb": 8.9, "O": 14.9}}, "ground_state": {"method": "r²SCAN", "program": "our DFT code", "energy_above_hull_meV_per_atom": 47, "magnetic_order": "none"}, "notes_on_the_results": {"notes": ["The remaining notes are on the crystal's structure and ground state.", "The crystal lies 47 meV per atom above another structure of this formula, a measured one (COD 9000191) in space group Pbcn."]}, "run_times": {"this_property": ["Our DFT code, r²SCAN single point with Bader charges (9 atoms, 392 k-points): 11 s on 4 vCPUs (AMD EPYC)."]}}